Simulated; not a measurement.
{"material": "CaAg on AlGaN₂(000-1)", "family": "contacts to nitride semiconductors", "design": {"semiconductor": "AlGaN2", "face": "(000-1)", "contact": "CaAg"}, "name": "CaAg on AlGaN₂(000-1)", "semiconductor": "AlGaN2", "semiconductor_face": "(000-1)", "contact": "CaAg", "contact_structure": "relaxed from COD 1509163", "contact_space_group": "Cmcm", "spin": "none, so any magnetic order is left out", "terminating_element": null, "segregated_element": null, "method": "Periodic cells of alternating semiconductor and contact, each with two interfaces and its own orientation of the contact, which takes the strain. The learned potential PET-MAD chose each cell's endings and arrangement. Our DFT code then relaxed all but the semiconductor's middle in r²SCAN (PAW, 480 eV). A barrier joins r²SCAN's Fermi level to the bulk's HSE06 band edges through the electrostatic potential in that middle, with spin–orbit coupling in the valence edge. It is the named face's, and the interface energy is the mean of that face's and the opposite one's. The interface energy is against the bulk semiconductor and the strained contact, whose strain energy is the learned potential's, at the chemical potentials given, which are in the middle of any range that is left free, and against the pure element for any added atoms. That with no reservoir has each cell at the potentials that favour it least, of those that the two crystals allow with the difference between the two mixed elements held as given. A relaxation has settled once its forces are under 0.12 eV/Å and the next step promises under 0.03 eV, or once they are under 0.35 eV/Å and two steps have gained under 0.03 eV.", "check_against_measurements": {"summary": "This method failed its comparison with measurements on such contacts. Against published electron barriers of 13 contacts on GaN and AlN, it was 1.16 eV off (root mean square), though studies of n-type and p-type layers differ by more than that among themselves. Within one study, the difference between two contacts was 1.00 eV off, which is worse than the 0.42 eV of predicting none. AlGaN₂, BN, most compounds and interface energies are unchecked. That comparison came before the search was made to favour stoichiometric faces, and a rerun of most of its cases was still worse than predicting none. The calculated gaps of GaN and AlN are 3.15 and 5.61 eV, against a measured 3.43 (Liu et al., MRS Proceedings) and 6.02 (Physical Review B 82, 075208, 2010). So these values are this method's, and aren't known to be a real contact's.", "properties": {}}, "notes": ["across this face the ordered alloy is a stack of pure planes, and each face is tried with only three of its four endings, so which parent compound's layer the contact meets, and a surplus of up to a plane, needn't be a preference", "on this polar face the barrier is rough, as the potential's slope in the semiconductor's middle is followed in a straight line to the face", "every interface is clean and at 0 K; the search lets the outer 3 to 4 Å of each crystal mix, which for a reactive metal can take up most or all of the contact, as that may be only 11 Å thick", "the search is short and can miss the lowest arrangement, and the barriers have no image lowering or band bending", "the k-mesh is shifted to leave out the zone's centre, so states at a band's very edge aren't sampled; a negative barrier means that the Fermi level lies in the band, and its size is rough", "VASP supplied the band edges' small steps from the k-mesh to the true extrema, and the spin–orbit shift", "the two mixed elements' chemical potentials differ as the energies of formation of AlN and GaN do, or as nearly as the contact allows", "in choosing the cells, any more or less N than a stoichiometric face has was priced at whichever end of the semiconductor's range of chemical potentials favours it least", "AlGaN₂ is an ordered crystal, which stands for the alloy with equal parts", "the search could add or remove outer atoms, so the element that meets the contact needn't be the one that usually ends this face"], "caution": "Some of these results are doubtful; see the notes after them.", "electron_barrier_eV": 1.92, "hole_barrier_eV": 2.26, "hse06_band_gap_eV": 4.18, "interface_energy_J_per_m2": 1.25, "interface_energy_with_no_reservoir_J_per_m2": 1.39, "values_are": "means over the cells", "cells_without_a_result": 0, "barrier_standard_error_eV": 0.27, "barrier_standard_error_is": "from the 0.27 eV by which such a contact's cells usually scatter", "chemical_potentials_against_the_elements_eV": {"Al": -2.6, "Ga": -0.65, "N": -0.65, "Ca": -0.31, "Ag": -0.31}, "cells": [{"contact_face": "(001)", "contact_strains_percent": [2.1, -3.5], "area_angstrom2": 68.5, "formula": "Ag19Al39Ca23Ga33N72", "electron_barrier_eV": 1.92, "hole_barrier_eV": 2.26, "interface_energy_J_per_m2": 1.25, "rough_electron_barrier_at_the_opposite_face_eV": 1.78, "k_mesh": [4, 4, 1], "largest_force_eV_per_angstrom": 0.119, "relaxation_settled": true, "thickest_mixed_layer_angstrom": 1.7, "contact_atoms": 42, "contact_atoms_over_3.6_angstrom_from_the_semiconductors": 28, "structure_from_the_learned_potential": {"lattice_angstrom": [[6.291, 5.448, 0.0], [-6.291, 5.448, 0.0], [4.004, 1.08, 40.021]], "species": ["Ag", "Ca", "Ca", "Ag", "Ca", "Ag", "Ag", "Ag", "Ag", "Ga", "Ca", "Ca", "Ca", "Ca", "Al", "N", "N", "N", "N", "N", "N", "N", "Al", "N", "Al", "Al", "Al", "Al", "Al", "Ga", "Ga", "Ga", "N", "N", "N", "N", "N", "N", "N", "Ga", "N", "Ga", "Ga", "Ga", "Ga", "Al", "Al", "Al", "Al", "Al", "Al", "Al", "Al", "N", "N", "N", "N", "N", "N", "N", "N", "Ga", "Ga", "Ga", "Ga", "Ga", "Ga", "Ga", "Ga", "N", "N", "N", "N", "N", "N", "N", "N", "Al", "Al", "Al", "Al", "Al", "Al", "Al", "Al", "N", "N", "N", "N", "N", "N", "N", "N", "Ga", "Ga", "Ga", "Ga", "Ga", "Ga", "Ga", "Ga", "N", "N", "N", "N", "N", "N", "N", "N", "Al", "Al", "Al", "Al", "Al", "Al", "Al", "Al", "N", "N", "N", "N", "N", "N", "N", "N", "Ga", "Ga", "Ga", "Ga", "Ga", "Ga", "Ga", "Ga", "N", "N", "N", "N", "N", "N", "N", "N", "Al", "Al", "Al", "Al", "Al", "Al", "Al", "Al", "N", "N", "N", "N", "N", "N", "N", "N", "Ca", "Ca", "Ca", "Ca", "Ca", "Ag", "Ag", "Ag", "Ca", "Ag", "Ca", "Ca", "Ca", "Ca", "Ag", "Ag", "Ag", "Ca", "Ca", "Ca", "Ag", "Ag", "Ag", "Ca", "Ca", "Ca", "Ag", "Ag", "Ag"], "cartesian_positions_angstrom": [[-2.46, 7.928, -15.837], [3.846, 5.509, -16.026], [-4.657, 5.779, -16.13], [-0.702, 2.56, -15.921], [-0.272, 5.821, -15.923], [-4.286, 2.549, -15.688], [1.214, 3.55, -14.29], [-0.503, 1.44, -13.156], [-3.952, 6.372, -13.289], [3.606, 3.16, -13.389], [-6.15, 3.809, -13.436], [-2.36, 3.837, -13.516], [2.533, 6.049, -12.901], [1.555, 2.764, -11.048], [-1.65, 8.243, -10.801], [-3.084, 3.576, -11.176], [-1.614, 6.425, -10.118], [-0.019, 9.092, -11.078], [4.716, 6.397, -9.887], [1.612, 6.269, -10.727], [-4.734, 6.065, -9.98], [-0.228, 3.751, -9.962], [-3.176, 5.437, -10.774], [3.324, 3.716, -9.888], [6.228, 5.494, -10.708], [-1.526, 2.651, -10.706], [-0.033, 5.504, -10.374], [1.58, 8.243, -10.532], [3.089, 5.509, -9.84], [-4.713, 6.314, -8.071], [-0.002, 3.663, -8.026], [3.171, 3.558, -7.975], [-3.148, 5.444, -7.309], [1.601, 8.279, -8.724], [6.329, 5.425, -7.271], [0.014, 5.51, -7.36], [-1.571, 2.754, -7.277], [3.104, 5.511, -7.486], [1.556, 2.697, -7.365], [0.182, 8.992, -7.59], [-1.53, 8.15, -7.295], [1.538, 6.717, -7.494], [-3.297, 3.551, -7.583], [-1.598, 6.357, -8.027], [4.809, 6.395, -7.905], [-3.146, 5.478, -5.379], [-1.578, 8.158, -5.373], [-1.554, 2.728, -5.365], [-0.02, 5.438, -5.399], [1.574, 8.166, -5.312], [0.015, 0.017, -5.359], [1.567, 2.72, -5.432], [3.152, 5.438, -5.423], [-4.714, 6.371, -4.823], [3.142, 3.634, -4.874], [-3.128, 3.652, -4.818], [-1.57, 6.354, -4.824], [-0.017, 9.092, -4.808], [4.708, 6.351, -4.852], [0.009, 3.633, -4.84], [1.574, 6.315, -4.826], [-4.718, 6.356, -2.846], [3.145, 3.632, -2.846], [-3.145, 3.632, -2.846], [-1.573, 6.356, -2.846], [0.0, 9.08, -2.846], [4.718, 6.356, -2.846], [0.0, 3.632, -2.846], [1.573, 6.356, -2.846], [-3.145, 5.448, -2.178], [-1.573, 8.172, -2.178], [-1.573, 2.724, -2.178], [0.0, 5.448, -2.178], [1.573, 8.172, -2.178], [0.0, 0.0, -2.178], [1.573, 2.724, -2.178], [3.145, 5.448, -2.178], [-3.145, 5.448, -0.286], [-1.573, 8.172, -0.286], [-1.573, 2.724, -0.286], [0.0, 5.448, -0.286], [1.573, 8.172, -0.286], [0.0, 0.0, -0.286], [1.573, 2.724, -0.286], [3.145, 5.448, -0.286], [-4.718, 6.356, 0.286], [3.145, 3.632, 0.286], [-3.145, 3.632, 0.286], [-1.573, 6.356, 0.286], [0.0, 9.08, 0.286], [4.718, 6.356, 0.286], [0.0, 3.632, 0.286], [1.573, 6.356, 0.286], [-4.718, 6.356, 2.252], [3.145, 3.632, 2.252], [-3.145, 3.632, 2.252], [-1.573, 6.356, 2.252], [0.0, 9.08, 2.252], [4.718, 6.356, 2.252], [0.0, 3.632, 2.252], [1.573, 6.356, 2.252], [-3.145, 5.448, 2.919], [-1.573, 8.172, 2.919], [-1.573, 2.724, 2.919], [0.0, 5.448, 2.919], [1.573, 8.172, 2.919], [0.0, 0.0, 2.919], [1.573, 2.724, 2.919], [3.145, 5.448, 2.919], [-3.143, 5.446, 4.81], [-1.572, 8.172, 4.81], [-1.569, 2.725, 4.809], [0.003, 5.446, 4.809], [1.572, 8.169, 4.812], [-0.001, 0.001, 4.807], [1.573, 2.73, 4.808], [3.146, 5.451, 4.81], [-4.721, 6.361, 5.376], [3.145, 3.637, 5.391], [-3.144, 3.624, 5.385], [-1.568, 6.353, 5.385], [-0.002, 9.082, 5.389], [4.718, 6.359, 5.397], [0.001, 3.632, 5.406], [1.572, 6.35, 5.4], [-4.726, 6.37, 7.32], [-3.147, 3.611, 7.335], [3.151, 3.645, 7.344], [-0.014, 9.083, 7.346], [4.722, 6.369, 7.351], [-1.566, 6.348, 7.337], [1.57, 6.344, 7.36], [0.01, 3.639, 7.368], [-3.161, 5.439, 7.95], [1.56, 8.165, 7.998], [-1.588, 8.162, 8.002], [0.003, 0.014, 8.015], [1.59, 2.727, 8.031], [-1.564, 2.731, 8.049], [3.16, 5.46, 8.046], [-0.001, 5.448, 8.059], [-3.177, 5.414, 9.8], [1.488, 8.19, 9.866], [-6.254, 5.421, 9.887], [-1.603, 8.108, 9.884], [1.653, 2.716, 9.905], [-1.55, 2.785, 9.928], [3.185, 5.479, 9.925], [-0.047, 5.474, 9.96], [-0.06, 9.071, 10.466], [-3.178, 3.64, 10.503], [-1.652, 6.316, 10.506], [-4.699, 6.349, 10.576], [3.171, 3.678, 10.609], [1.593, 6.365, 10.605], [4.755, 6.383, 10.665], [0.069, 3.61, 10.615], [0.073, 1.75, 12.24], [2.821, 7.679, 12.245], [1.473, 4.603, 12.287], [-1.349, 9.586, 12.307], [-2.953, 5.837, 12.485], [3.192, 3.186, 14.637], [-0.763, 3.592, 14.657], [1.517, 9.325, 14.662], [-0.397, 6.818, 15.018], [1.254, 1.195, 15.23], [3.665, 6.492, 15.294], [-0.468, 9.813, 17.109], [-2.76, 4.443, 16.987], [1.421, 4.247, 17.042], [-0.606, 2.049, 17.176], [-2.684, 7.478, 17.106], [1.544, 7.459, 17.192], [-0.599, 6.772, 19.443], [3.618, 6.766, 19.456], [-4.788, 6.762, 19.469], [-0.623, 3.677, 19.439], [3.607, 3.68, 19.38], [1.534, 9.131, 19.455], [-0.648, 9.855, 21.782], [-2.643, 4.38, 21.781], [1.498, 4.45, 21.726], [-0.54, 2.111, 21.833], [-2.753, 7.525, 21.732], [1.536, 7.57, 21.796]]}, "structure_relaxed_in_r2scan": {"lattice_angstrom": [[6.291, 5.448, 0.0], [-6.291, 5.448, 0.0], [3.783, 0.702, 39.801]], "species": ["Ag", "Ca", "Ca", "Ag", "Ca", "Ag", "Ag", "Ag", "Ag", "Ga", "Ca", "Ca", "Ca", "Ca", "Al", "N", "N", "N", "N", "N", "N", "N", "Al", "N", "Al", "Al", "Al", "Al", "Al", "Ga", "Ga", "Ga", "N", "N", "N", "N", "N", "N", "N", "Ga", "N", "Ga", "Ga", "Ga", "Ga", "Al", "Al", "Al", "Al", "Al", "Al", "Al", "Al", "N", "N", "N", "N", "N", "N", "N", "N", "Ga", "Ga", "Ga", "Ga", "Ga", "Ga", "Ga", "Ga", "N", "N", "N", "N", "N", "N", "N", "N", "Al", "Al", "Al", "Al", "Al", "Al", "Al", "Al", "N", "N", "N", "N", "N", "N", "N", "N", "Ga", "Ga", "Ga", "Ga", "Ga", "Ga", "Ga", "Ga", "N", "N", "N", "N", "N", "N", "N", "N", "Al", "Al", "Al", "Al", "Al", "Al", "Al", "Al", "N", "N", "N", "N", "N", "N", "N", "N", "Ga", "Ga", "Ga", "Ga", "Ga", "Ga", "Ga", "Ga", "N", "N", "N", "N", "N", "N", "N", "N", "Al", "Al", "Al", "Al", "Al", "Al", "Al", "Al", "N", "N", "N", "N", "N", "N", "N", "N", "Ca", "Ca", "Ca", "Ca", "Ca", "Ag", "Ag", "Ag", "Ca", "Ag", "Ca", "Ca", "Ca", "Ca", "Ag", "Ag", "Ag", "Ca", "Ca", "Ca", "Ag", "Ag", "Ag", "Ca", "Ca", "Ca", "Ag", "Ag", "Ag"], "cartesian_positions_angstrom": [[-2.007, 8.307, -15.486], [4.064, 5.879, -15.742], [-4.233, 6.226, -15.564], [-0.387, 2.839, -15.816], [-0.163, 5.958, -15.895], [-4.156, 2.896, -15.701], [1.775, 3.769, -14.512], [-1.326, 1.001, -12.669], [-1.666, 6.881, -12.931], [3.789, 4.068, -12.893], [-5.942, 3.88, -13.418], [-2.027, 3.867, -13.465], [1.74, 6.342, -12.994], [1.514, 2.664, -11.22], [-1.606, 8.183, -10.488], [-3.156, 3.595, -9.91], [-1.648, 6.394, -9.839], [-0.016, 9.034, -9.914], [4.695, 6.334, -9.768], [1.553, 6.333, -10.038], [-4.754, 6.182, -9.921], [-0.173, 3.708, -9.968], [-3.163, 5.413, -10.433], [3.215, 3.646, -9.851], [6.225, 5.41, -10.357], [-1.615, 2.643, -10.455], [-0.132, 5.485, -10.407], [1.568, 8.211, -10.568], [3.193, 5.382, -10.381], [-4.737, 6.351, -7.99], [-0.013, 3.617, -8.021], [3.12, 3.601, -7.955], [-3.174, 5.438, -7.266], [1.563, 8.153, -7.296], [6.29, 5.426, -7.259], [-0.007, 5.438, -7.304], [-1.578, 2.731, -7.263], [3.103, 5.431, -7.262], [1.538, 2.708, -7.295], [-0.021, 9.062, -7.931], [-1.586, 8.172, -7.243], [1.56, 6.344, -7.963], [-3.15, 3.626, -7.936], [-1.605, 6.363, -7.886], [4.699, 6.342, -7.835], [-3.162, 5.442, -5.378], [-1.583, 8.169, -5.365], [-1.577, 2.728, -5.376], [-0.006, 5.438, -5.396], [1.564, 8.161, -5.388], [-0.001, -0.009, -5.373], [1.555, 2.716, -5.4], [3.124, 5.437, -5.374], [-4.727, 6.355, -4.801], [3.13, 3.623, -4.803], [-3.158, 3.625, -4.806], [-1.58, 6.346, -4.809], [-0.003, 9.072, -4.801], [4.708, 6.35, -4.811], [-0.006, 3.63, -4.805], [1.558, 6.351, -4.805], [-4.718, 6.356, -2.846], [3.145, 3.632, -2.846], [-3.145, 3.632, -2.846], [-1.573, 6.356, -2.846], [0.0, 9.08, -2.846], [4.718, 6.356, -2.846], [0.0, 3.632, -2.846], [1.573, 6.356, -2.846], [-3.145, 5.448, -2.178], [-1.573, 8.172, -2.178], [-1.573, 2.724, -2.178], [0.0, 5.448, -2.178], [1.573, 8.172, -2.178], [0.0, 0.0, -2.178], [1.573, 2.724, -2.178], [3.145, 5.448, -2.178], [-3.145, 5.448, -0.286], [-1.573, 8.172, -0.286], [-1.573, 2.724, -0.286], [0.0, 5.448, -0.286], [1.573, 8.172, -0.286], [0.0, 0.0, -0.286], [1.573, 2.724, -0.286], [3.145, 5.448, -0.286], [-4.718, 6.356, 0.286], [3.145, 3.632, 0.286], [-3.145, 3.632, 0.286], [-1.573, 6.356, 0.286], [0.0, 9.08, 0.286], [4.718, 6.356, 0.286], [0.0, 3.632, 0.286], [1.573, 6.356, 0.286], [-4.718, 6.356, 2.252], [3.145, 3.632, 2.252], [-3.145, 3.632, 2.252], [-1.573, 6.356, 2.252], [0.0, 9.08, 2.252], [4.718, 6.356, 2.252], [0.0, 3.632, 2.252], [1.573, 6.356, 2.252], [-3.145, 5.448, 2.919], [-1.573, 8.172, 2.919], [-1.573, 2.724, 2.919], [0.0, 5.448, 2.919], [1.573, 8.172, 2.919], [0.0, 0.0, 2.919], [1.573, 2.724, 2.919], [3.145, 5.448, 2.919], [-3.145, 5.449, 4.816], [-1.573, 8.176, 4.815], [-1.57, 2.729, 4.814], [0.002, 5.45, 4.815], [1.57, 8.172, 4.817], [-0.003, 0.004, 4.812], [1.572, 2.733, 4.812], [3.145, 5.455, 4.815], [-4.722, 6.365, 5.371], [3.145, 3.641, 5.384], [-3.145, 3.629, 5.38], [-1.569, 6.358, 5.38], [-0.002, 9.086, 5.386], [4.717, 6.364, 5.39], [0.001, 3.638, 5.398], [1.572, 6.356, 5.396], [-4.727, 6.377, 7.326], [-3.149, 3.619, 7.343], [3.15, 3.653, 7.348], [-0.014, 9.089, 7.354], [4.722, 6.378, 7.355], [-1.566, 6.355, 7.344], [1.57, 6.354, 7.369], [0.011, 3.648, 7.371], [-3.162, 5.447, 7.94], [1.561, 8.174, 7.996], [-1.588, 8.169, 7.988], [0.0, 0.02, 8.0], [1.589, 2.735, 8.014], [-1.563, 2.742, 8.031], [3.16, 5.468, 8.03], [0.0, 5.456, 8.047], [-3.183, 5.431, 9.804], [1.49, 8.203, 9.886], [-6.268, 5.435, 9.892], [-1.609, 8.121, 9.888], [1.649, 2.727, 9.91], [-1.545, 2.797, 9.928], [3.189, 5.482, 9.93], [-0.042, 5.484, 9.968], [-0.065, 9.085, 10.449], [-3.173, 3.654, 10.492], [-1.652, 6.326, 10.487], [-4.705, 6.357, 10.545], [3.172, 3.684, 10.582], [1.598, 6.374, 10.586], [4.754, 6.405, 10.627], [0.073, 3.624, 10.59], [0.084, 1.74, 12.262], [2.878, 7.647, 12.238], [1.482, 4.609, 12.303], [-1.308, 9.505, 12.372], [-2.913, 5.744, 12.499], [3.121, 3.071, 14.588], [-0.725, 3.538, 14.706], [1.523, 9.208, 14.686], [-0.436, 6.726, 15.058], [1.222, 1.078, 15.223], [3.69, 6.446, 15.274], [-0.472, 9.765, 17.124], [-2.747, 4.387, 16.984], [1.445, 4.202, 17.045], [-0.584, 2.011, 17.163], [-2.692, 7.434, 17.08], [1.559, 7.436, 17.173], [-0.568, 6.689, 19.402], [3.62, 6.672, 19.432], [-4.746, 6.673, 19.442], [-0.648, 3.592, 19.429], [3.656, 3.571, 19.39], [1.558, 9.041, 19.484], [-0.584, 9.748, 21.805], [-2.59, 4.33, 21.86], [1.495, 4.347, 21.682], [-0.522, 1.972, 21.739], [-2.667, 7.409, 21.738], [1.522, 7.508, 21.836]]}}], "notes_on_the_results": {"notes": ["in its cell the two crystals have mixed, so the interface isn't abrupt: the barrier there is that of the mixed layer found, and not of the contact's own crystal and face, and the interface energy includes the heat of that reaction, as far as this thin cell and short search let it go", "the search could add or remove atoms at the chemical potentials given, as if from a reservoir, and the interface energy includes what that gained; had the two crystals been their only source, with pure elements left over or the alloy's proportions shifted, the same cells would give 1.39 J/m², or less if those elements reacted in turn"]}, "run_times": ["structure search with the learned potential PET-MAD (186 atoms): 687 s on 16 vCPUs (AMD EPYC).", "r²SCAN relaxation in our DFT code (186 atoms): 1,310 s on 16 vCPUs (Intel Xeon).", "r²SCAN single point in our DFT code (186 atoms): 2,396 s on 16 vCPUs (Intel Xeon)."]}